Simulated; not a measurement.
{"formula": "Ce4NS3Cl3", "space_group": "Cmc2_1", "property": "magnetic ground state among collinear orders", "method": {"name": "r²SCAN", "program": "dft", "known_error": "On compounds of Ce, Yb and the actinides in our tests, it told rightly whether a magnet has a net moment or is an antiferromagnet in 29 of 41, and gave moments to 30 of 43 that have no magnetic order."}, "notes": ["The moments are spins alone, and a site's is that within a sphere whose radius is about 0.4 of its atom's shortest bond.", "A label such as Ce1 counts that element's sites, in the structure's order.", "r²SCAN leaves the 4f electron of trivalent Ce at the Fermi level, which can make an insulator a metal. A partly filled 4f shell has several states in r²SCAN, and a calculation can end in one that is up to 0.1 eV per atom above the lowest.", "The moment on Ce is the spin alone, without the orbital moment, which opposes the spin and is usually larger."], "caution": "Some of these results are doubtful; see the notes after them.", "values": {"magnetic_order": "ferrimagnetic", "kind_of_order_is_decided_in_this_method": true, "net_moment_μB_per_formula_unit": 2.0, "magnetisation_T": 0.088, "site_moments_μB": {"Ce1": [0.95, -0.95], "Ce3": [0.94, -0.94], "Ce2": 0.93, "N": [0.0, -0.05]}}, "structure": {"cell": {"a": 9.366, "b": 16.211, "c": 6.947}, "sites": [["Ce", "4a", 0, 0.1597, 0], ["Ce", "4a", 0, 0.2983, 0.4571], ["Ce", "8b", 0.1993, 0.1021, 0.4578], ["N", "4a", 0, 0.1668, 0.3437], ["S", "4a", 0, 0.0285, 0.7285], ["S", "8b", 0.2004, 0.2333, 0.7422], ["Cl", "4a", 0, 0.3721, 0.0707], ["Cl", "8b", 0.1966, 0.4344, 0.5655]], "relaxed_in": "r²SCAN", "starting_structure": "a calculated one from the Materials Project"}, "ground_state": {"method": "r²SCAN", "program": "dft", "energy_above_hull_meV_per_atom": 0}, "notes_on_the_results": {"notes": ["By their coarse meshes of k-points, the list's energies can be several meV off.", "The crystal's relaxation began in space group P6_3mc with 22 atoms in the primitive cell, and didn't keep that symmetry.", "Spins are opposed in 1/4 of the Ce2–Ce3 pairs at 3.69 Å and in half of the Ce3–Ce3 pairs at 3.73 Å. The pairs that S or Cl bridges at over 140° are Ce–Cl–Ce at 5.63 Å (145°) and 5.67 Å (145°), 1/3 opposed; and Ce–S–Ce at 5.99 to 6.23 Å (158 to 166°), 3/7 opposed.", "This is the lowest state found from 30 collinear starts. The list's distances and energies, per Ce, are from rougher runs with fewer k-points, on the structure relaxed from parallel spins. With the two compared states relaxed and with the full k-points, this state lies 8.8 meV per Ce below parallel spins. The order that is lowest in the list has no final run to set against this one, so the pattern of the opposed spins is in doubt. The list leaves out further states, from −8.2 up.", "Beside the open 4f shell of trivalent Ce, the gap in r²SCAN usually opens at the 4f levels, and one of this size was typically a third of HSE06's in our tests."]}}